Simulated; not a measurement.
{"title": "Selective deposition: Ru(tmm)(CO)₃ [tricarbonyl(trimethylenemethane)ruthenium] on a layer of the inhibitor SiMe₃(NMe₂) [(dimethylamino)trimethylsilane] on Mo(110), with half a layer of O in threefold hollows (2×1)", "layer": {"each_molecule_binds_by": "SiMe₃(NMe₂) → SiC₃H₉* + C₂H₆N*", "molecules_in_the_full_cell": 2, "molecules_per_nm2": 1.1, "note": "The layer is taken as given here, whether or not it would form and last at a process's temperature."}, "notation": "A star marks what is bound to the surface, and an inhibitor's group is written as its formula in square brackets.", "series": [{"series": "Selective deposition: Ru(tmm)(CO)₃ [tricarbonyl(trimethylenemethane)ruthenium] on a layer of SiMe₃(NMe₂) [(dimethylamino)trimethylsilane] on each surface", "what_changes": "the surface"}, {"series": "Selective deposition: each precursor on a layer of SiMe₃(NMe₂) [(dimethylamino)trimethylsilane] on Mo(110), with half a layer of O in threefold hollows (2×1)", "what_changes": "the precursor"}, {"series": "Selective deposition: Ru(tmm)(CO)₃ [tricarbonyl(trimethylenemethane)ruthenium] on a layer of each inhibitor on Mo(110), with half a layer of O in threefold hollows (2×1)", "what_changes": "the inhibitor"}], "method": {"slab": "The slab was cut from the bulk crystal, with 4 atomic layers. The lowest 2 are held at the bulk's places. Its pattern was then repeated in a wider cell. Learned potentials proposed the layer's packing. For this record DFT relaxed all but the 52 held atoms of the slab's 161 (Mo₁₀₄Si₂C₁₀H₃₀N₂O₁₃), in a periodic cell of 13.70 by 14.32 Å at 112° (1.82 nm²) that is 27.5 Å high. Those atoms and that height are the full layer's.", "dft": "Plane-wave PAW DFT, with a cutoff of 540 eV (around which the plane waves fade out), a 2×2 mesh of k-points shifted from Γ by 0.5 and 0.5 of a step, Gaussian smearing of 0.2 eV and a dipole correction. Each gas is one molecule in a box, at the same cutoff. Structures were converged on r²SCAN+rVV10's own forces, to 0.05 eV/Å, or at worst 0.1, unless a doubt says otherwise, by our optimiser, in which a learned potential only chooses the next point. Each energy is then a single point with a search for lower electronic states, magnetic ones included. The values in optB88-vdW and rev-vdW-DF2 are such single points on r²SCAN+rVV10's structures, and not those methods' own minima or saddles.", "search": "The structures were proposed by the potential PET-MAD (PET-MAD-S 1.6, learned from r²SCAN without spin), with D3(BJ) added. For binding, the whole precursor was dropped on the layer from up to 32 starts, and the lowest were briefly annealed with the layer. A reaction's own start counts as bound too, unless the potential's way in to it has a hump that would hinder it. A lower start behind such a hump is noted, or listed as a reaction if it binds by over 1.8 eV. Each search's energies count from the lowest, in DFT, of a few forms of the layer alone, among them any lower one that it had itself made. These reactions were searched, unless a note says otherwise: the sort that is fastest on the clean face and up to two others, at the roomiest places that the layer leaves, and the likeliest of a few sorts of attack on the inhibitor. For each, the precursor was lowered into the layer from up to 32 starts, held with its bonds half made, and annealed. The lowest structures were climbed to saddles, or scanned along those bonds. Where the top was low, the precursor was also drawn back out by stages, to look for a higher point on its way in. DFT then converged the best path's top and its products, but didn't follow the path between them. A saddle has a negative curvature in DFT along the reacting bonds, and may have soft unstable motions besides. Where none was reached, the top is a structure that springs held, without the springs' energy, which can lie above or below the true saddle. Where the way in has a top too, the values are for the one whose free energy at 500 K is estimated to be higher, and each rate takes whichever is higher by its own method and temperature. A second learned potential also annealed some of the best structures, and its structure is used where DFT found that clearly lower. A lower pose or path, or another reaction altogether, may exist.", "states": "All of these are r²SCAN+rVV10's, unless a key names another method. An atom's number is its place in the cell, and a bonded neighbour is any atom within about 1.3 times the sum of the covalent radii, which at a saddle can be a mere contact. Energies count from the surface before the step, with any arriving gas far away. The dipole is the whole cell's, and is positive where its positive end is on top. The room above a site is the mean distance to the inhibitors' nearest heavy atom from points 1.5, 3 and 4.5 Å above it, each counted up to 6 Å. Positions are those of the precursor and the atoms that hold it, with the vacuum along +z.", "rates": "Rates are by transition-state theory, from each named method's energies on r²SCAN+rVV10's structures, with a value for each temperature. The spread is the range of the methods' logarithms. rev-vdW-DF2 and optB88-vdW are close kin, so their agreement shows little. Gases are ideal, with their translation, rigid rotation, symmetry number and spin. Estimated vibrations come from a rule of ours, which turns a gas's rigid motions into soft vibrations and is fitted to calculated ones, so their prefactors are only typical ones. On 919 calculated states, most of them outside that fit, it misses the free energy's thermal part by 12% on average (about 13-fold in a rate at 280 °C), and by far more with bulky ligands, so it's shifted to match a like calculated state where there is one. For a bulky precursor that is bonded or reacting on an insulator's layer, that shift instead comes from fits of ours to how tightly its structure is held, made on about 4,000 calculated states. With each face left out in turn, they miss those states' thermal part by 5% on average (about threefold in a rate at 250 °C). They're less sure in the most crowded states, and at a top that is no saddle. On a conductor's layer the same fits are used, and are less sure, since they were made on insulators. They're corrected there by half of their mean miss on the clean face, for that precursor or else for others. Every site is taken to cover 0.2 nm², to match the calculated one, to ignore its neighbours and to trap each molecule that strikes it while it's empty. Desorption follows from that by detailed balance. “At once” marks a constant over kT/h, about 10¹³ s⁻¹, where this theory fails and no spread is given. A reaction's rate is how fast an unreacted site is converted for good, if that were its only reaction. A product can fall back until its by-product leaves, or until a further step uses it up, which is assumed to take a second. Only the time that a site spends unreacted is counted, so a rate can exceed that step's. The rate includes the wait for a molecule, so it can't exceed the collisions, and methods that all reach that limit may still differ on the barrier. Tunnelling, other conformers and a weakly bound molecule's free gliding are left out, so the spread isn't the whole error. These are single steps on an ideal face, and not rates of growth."}, "known_errors": ["A second check judged r²SCAN+rVV10's mean errors by pass marks that we fixed beforehand. Its measurements are mostly of small molecules, and its desorptions mostly of weakly bound ones, near 200 K. The 55 free-energy barriers to desorption from metals were 22% off, mostly too high, which passes, but is no better than guessing one value for all (rev-vdW-DF2 was 30% off, mostly too low, and misses). Without Au and Ag r²SCAN+rVV10's error is 32%, which would miss. The 31 on bare oxides and graphite were 18% off, which passes (rev-vdW-DF2 was 29% off, and misses). The 20 prefactors of desorption were 1.5 decades off, mostly too high, which only just passes, but is no better than guessing one value for all. The 16 free-energy barriers to a first reaction on metals were 26% off, mostly too low, which misses (rev-vdW-DF2 was 26% off, mostly too low, and misses). The 14 free-energy barriers to a layer's decomposition on metals were 51% off, mostly too high, which misses, and is no better than guessing one value for all (rev-vdW-DF2 was 50% off, and misses). The worst was four times too high, in a perfect layer that left its fragments no free site, and 3 more layers gave no value. The 10 chances that a precursor reacts at a collision were 4.2 decades off, too high in 8, which misses, and is no better than guessing one value for all (rev-vdW-DF2 was 4.0 decades off, too high in 8, and misses). About half of those references are our estimates from the dose that saturates a face, whereas the calculation is for its best site. The 12 chances that H₂ or CH₄ reacts at a collision with a metal were 1.6 decades off, too high in 12, which passes (rev-vdW-DF2 was 1.0 decades off, too high in 10, and passes). The 43 full layers' densities were 27% off, which misses. On metals the outcome was right for 42 of 43 molecules that react on heating, and 18 of 27 that leave whole, which misses. Another 5 of its slowest cases hadn't ended. No rate was checked for a precursor of Mo, Ru or Hf, on a native oxide, or for any precursor on a layer.", "The layer is one packing in a small periodic cell, on an ideal slab, and a missing molecule repeats in every cell. A real layer has a range of gaps, and boundaries and dirt, and can spread aside to make room. A co-reactant can also change it, as by hydrolysing a silane's remaining ligands. So these numbers don't say whether a real film grows. No barrier in a layer has been checked against a measurement.", "Forty cases on layers were searched again, from another seed and with twice the effort. In r²SCAN+rVV10, 76 bound states moved by 0.06 eV on average (5% of the binding), and three were lower by 0.2 to 0.9 eV. 126 reactions' tops moved by 0.15 eV (13% of their mean distance from the gas's level): 12 were lower by 0.2 to 1.3 eV, and 14 higher by 0.2 to 1.0. Both searches share their potentials and their rules for sites, and can miss the same path.", "Outside the rates, energies are electronic ones, extrapolated to no smearing, with no zero-point, thermal or entropy terms and no spin–orbit coupling. They hold for this slab and coverage, and the slab's size wasn't varied for this case.", "These are calculated steps on ideal slabs, and no forecast of whether or where a film grows, even where the methods agree. A rule that we built on such steps called 22 of 50 published cases of selective deposition rightly (44%), where always saying “no selectivity” gets 25."], "doubts": ["The pattern of O is borrowed from W(110)."], "on_the_full_layer": {"the_layer_alone": {"room_above_the_roomiest_site_Å": 3.6, "work_function_eV": 3.79, "dipole_e_Å": 0.98}, "binding": {"value": {"quantity": "adsorption energy of the whole precursor, which is negative where it binds", "eV": {"r²SCAN+rVV10": -0.7, "optB88-vdW": -0.8, "rev-vdW-DF2": -0.55}, "agreement": "The slab's 3 methods with dispersion agree on the sign, and span 0.25 eV, or 36% of r²SCAN+rVV10's value."}, "held_by": "no bond or hydrogen bond, going by distances", "shortest_distances_Å": {"its H to the face's Mo": 2.99}, "height_of_its_Ru_above_the_undisturbed_layer's_highest_heavy_atom_Å": 1.6, "bader_charge_of_the_bound_molecule_e": -0.02}, "reactions": [{"sort": "a reaction in which its Ru–C bond parts", "equation": "Ru(tmm)(CO)₃ → RuC₆H₆O₂* + CO*", "outcome": "Its products didn't keep their bonds as DFT relaxed them."}, {"sort": "scission of its Ru–CO bond", "equation": "Ru(tmm)(CO)₃ → Ru(tmm)(CO)₂* + CO*", "outcome": "Its products didn't keep their bonds as DFT relaxed them."}], "not_searched": ["No attack on the inhibitor was searched, since none of the usual sorts suits it and this precursor.", "The clean face's reaction Ru(tmm)(CO)₃ → C₇H₅O₃Ru* + H*, by C–H scission, on the face's metal atoms wasn't searched here.", "The clean face's reaction Ru(tmm)(CO)₃ → Ru(CO)₃* + tmm* wasn't searched here."], "rates": {"celsius": [150, 250, 350], "gas_pressure_Pa": 10, "log10_collisions_with_a_site_per_second": [4.2, 4.2, 4.1], "the_whole_molecule": {"vibrations": "estimated", "entropy_of_adsorption_J_per_mol_K_at_250_C_and_1_bar": -184, "desorption": {"log10_prefactor_per_second_at_250_C": 17.6, "arrhenius_activation_energy_eV_at_250_C": {"r²SCAN+rVV10": 0.59, "optB88-vdW": 0.68}, "log10_rate_constant_per_second": {"r²SCAN+rVV10": [10.6, 11.9, 12.8], "rev-vdW-DF2": [12.3, "at once", "at once"], "optB88-vdW": [9.4, 11.0, 12.0], "spread": [2.9, null, null]}}, "log10_share_of_sites_taken_if_it_did_not_react": {"r²SCAN+rVV10": [-6.3, -7.7, -8.7], "rev-vdW-DF2": [-8.1, -9.2, -9.9], "optB88-vdW": [-5.2, -6.8, -7.9], "spread": [2.9, 2.4, 2.0]}}}, "notes_on_the_results": {"doubts": ["No reaction with lasting products was found, which doesn't show that there is none."]}}, "run_times": ["annealing of the layer with the learned potential PET-MAD and D3(BJ), 2 runs (139 to 161 atoms): 350 to 442 s each on 16 vCPUs (AMD EPYC, Intel Xeon).", "search for the precursor's poses on the layer with the learned potential PET-MAD and D3(BJ), 2 runs (156 to 178 atoms): 866 to 1,111 s each on 16 vCPUs (AMD EPYC).", "search for the precursor's reaction in the layer with the learned potential PET-MAD and D3(BJ), 4 runs (156 to 178 atoms): 1,678 to 3,247 s each on 16 vCPUs (AMD EPYC, Intel Xeon).", "r²SCAN+rVV10 relaxation of a molecule in the DFT code, with the learned potential PET-MAD choosing the steps (17 atoms): 42 s on 8 vCPUs (AMD EPYC).", "r²SCAN+rVV10 single point of a molecule in the DFT code, with a search for lower electronic states (17 atoms): 45 s on 8 vCPUs (AMD EPYC).", "r²SCAN+rVV10 relaxation, with the learned potential PET-MAD choosing the steps, 13 runs (139 to 178 atoms): 194 to 2,311 s each on 16 vCPUs (AMD EPYC, Intel Xeon).", "anneals by molecular dynamics, and relaxations with a learned potential, and not DFT, 8 runs (156 to 178 atoms): 57 to 136 s each on one shared H100.", "r²SCAN+rVV10 single point, with a search for lower electronic states, 8 runs (139 to 161 atoms): 1,163 to 3,515 s each on 16 vCPUs (AMD EPYC, Intel Xeon).", "a run of the DFT code that needed more memory, 3 runs (178 atoms): 1,465 to 1,953 s each on 16 vCPUs (Intel Xeon).", "r²SCAN+rVV10 single point, with a search for lower electronic states, 3 runs (178 atoms): 631 to 938 s each on 32 vCPUs (AMD EPYC, Intel Xeon).", "r²SCAN+rVV10 search for a saddle in the DFT code, with the learned potential PET-MAD choosing the steps, 4 runs (156 to 178 atoms): 968 to 9,291 s each on 16 vCPUs (AMD EPYC, Intel Xeon).", "rev-vdW-DF2 single point, with a search for lower electronic states, 11 runs (139 to 178 atoms): 657 to 2,350 s each on 16 vCPUs (AMD EPYC, Intel Xeon).", "optB88-vdW single point, with a search for lower electronic states, 11 runs (139 to 178 atoms): 626 to 2,338 s each on 16 vCPUs (AMD EPYC, Intel Xeon).", "rev-vdW-DF2 single point of a molecule in the DFT code, with a search for lower electronic states (17 atoms): 36 s on 8 vCPUs (AMD EPYC).", "optB88-vdW single point of a molecule in the DFT code, with a search for lower electronic states (17 atoms): 38 s on 8 vCPUs (AMD EPYC)."]}